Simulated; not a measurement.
{"formula": "Y4C5", "space_group": "Pbam", "property": "surface energy and work function", "of": {"face": "(1 1 0)", "termination": "C, with C at 0.40 Å and Y at 0.81 Å beneath it as cut"}, "method": {"name": "r²SCAN on a slab", "program": "dft", "known_error": "In our r²SCAN tests, work functions were 0.2 eV too low on average and up to 0.7 (37 faces of 16 crystals), and five elements' mean surface energies within 21% of measurement; compounds' are untested."}, "notes": ["The surface stress is rough: in our test on one face of a metal, it went from 0.8 to 1.9 N/m with the mesh and the thickness.", "The cut breaks 23.9 Y–C (2.59 to 2.71 Å) and 8.0 Y–Y (3.53 to 3.54 Å) bonds per nm², for the two new faces together.", "The slab is bare and stoichiometric. A learned potential (PET-OMat) chose its cut and starting positions, from which r²SCAN relaxed it. A reconstruction may have been missed, and no other thickness was tried."], "structure": {"cell": {"a": 6.592, "b": 11.964, "c": 3.673}, "sites": [["Y", "4g", 0.1067, 0.1957, 0], ["Y", "4h", 0.2434, 0.9574, 0.5], ["C", "2a", 0, 0, 0], ["C", "4h", 0.0991, 0.656, 0.5], ["C", "4h", 0.1388, 0.7645, 0.5]], "relaxed_in": "r²SCAN", "starting_structure": "a calculated one from the Materials Project", "slab": {"atoms": 36, "thickness_A": 11.5, "surface_cell": {"a": 3.67, "b": 13.66, "gamma": 90.0}}}, "values": {"surface_energy_J_per_m2": 1.15, "work_function_eV": 3.55, "tensile_surface_stress_averaged_over_directions_N_per_m": -0.4, "outer_atoms_move_out_from_slab_middle_A": {"C": -0.34}}, "ground_state": {"method": "r²SCAN", "program": "dft", "energy_above_hull_meV_per_atom": 0, "magnetic_order": "none"}, "run_times": {"this_property": ["The learned potential PET-OMat, first guess at the structure, which DFT may not use (18 atoms): 12 s on 4 vCPUs (AMD EPYC).", "The learned potential PET-OMat, screening and relaxations of candidate slabs, 4 runs: from 84 s (at most 112 atoms, 1 face) to 9.5 min (at most 112 atoms, 14 faces) on 16 vCPUs (AMD EPYC), summing to 22 min.", "r²SCAN relaxation in a fixed cell, 4 runs (cell with vacuum): from 84 s (18 atoms, 60 k-points, 8 steps) to 5.8 min (36 atoms, 30 k-points, 13 steps) on 16 vCPUs (AMD EPYC), summing to 14 min.", "r²SCAN single point, 8 runs: from 12 s (18 atoms, 750 k-points) to 65 s (36 atoms, 75 k-points, cell with vacuum) on 16 vCPUs (AMD EPYC), summing to 3.8 min.", "Together these used 10 vCPU-hours.", "These runs were for 4 cuts of its faces together."]}}